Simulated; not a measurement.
{"formula": "BaPuF5", "space_group": "P4/mmm", "property": "relaxed structure and formation energy", "method": {"name": "r²SCAN+U (U = 1 eV on Pu)", "program": "dft", "known_error": "On 18 oxides and halides of Np and Pu in our tests, each left out of the fit of its elements' energies, it missed measured formation enthalpies by 0.04 eV per atom on average, but, partly against estimated enthalpies, it put some halides 0.05 to 0.27 too low."}, "notes": ["A learned potential took the relaxation's first steps, and DFT finished it. No distortion of lower symmetry was looked for, except any that an order of spins or orbitals brings, so the crystal may be unstable against one.", "The values with spin–orbit coupling rest on a further run, with no atom moved and the spins started along c. All the others leave it out.", "The hull is built from a list of measured and predicted phases of these elements, in the same method. Most of those were relaxed by a learned potential and then loosely by DFT, which in a few left the potential's cell as it was.", "The energies of the metals with a U, and of O₂, F₂ and Cl₂, each have a shift that is fitted to measured formation enthalpies.", "The density takes Pu's mass number as 244.", "A label such as F1 counts that element's sites, in the structure's order.", "The formation energy is relative to bcc Ba, Pu's fitted energy and F₂'s fitted energy.", "Our list of phases has no other structure of this formula, so none was compared.", "The moments on plutonium are the spins alone, without the orbital moment, which opposes the spin and is usually as large or larger. The real moments on plutonium, and their order, may be quite different, or they may vanish. With five 5f electrons plutonium's real moment is about 1 μB at most, and with six it is zero, so a larger spin here doesn't mean a larger real moment.", "Plutonium has no stable isotope, so this crystal is radioactive.", "Its gap is called direct or indirect in the zone of the magnetic cell, which is twice as large as the crystal's primitive cell and folds its bands.", "The formation energy isn't corrected for spin–orbit coupling.", "In our tests on NpO₂ and PuO₂, the gap in r²SCAN+U was 0.9 to 1.4 eV too narrow (against the measured gaps in McCleskey et al., J. Appl. Phys. 113, 013515, 2013).", "With spin–orbit coupling a gap in r²SCAN+U is usually too narrow, so it needn't be nearer the real one than the gap without.", "r²SCAN+U can choose the wrong magnetic order, or give one to a crystal that really has none."], "caution": "Some of these results are doubtful; see the notes after them.", "structure": {"cell": {"a": 4.015, "c": 6.576}, "sites": [["Ba", "1a", 0, 0, 0], ["Pu", "1d", 0.5, 0.5, 0.5], ["F", "1c", 0.5, 0.5, 0], ["F", "4i", 0, 0.5, 0.3029]], "relaxed_in": "r²SCAN+U (U = 1 eV on Pu)", "before_relaxation": {"source": "a calculated one from the Alexandria database", "space_group": "P4/mmm", "cell": {"a": 4.026, "c": 6.754}, "sites": [["Ba", "1a", 0, 0, 0], ["Pu", "1d", 0.5, 0.5, 0.5], ["F", "1c", 0.5, 0.5, 0], ["F", "4i", 0, 0.5, 0.3062]]}}, "values": {"formation_energy_eV_per_atom": -4.212, "energy_above_hull_meV_per_atom": 3, "band_gap_eV": 1.96, "gap_is_direct": false, "least_direct_gap_eV": 1.99, "density_g_per_cm3": 7.46, "volume_Å3_per_atom": 15.14, "magnetic_order": "antiferromagnetic", "kind_of_order_is_decided_in_this_method": true, "net_moment_μB_per_formula_unit": 0.0, "band_gap_with_spin_orbit_eV": 1.8, "dimensions_of_bonding": 3, "is_polar": false, "nearest_neighbours_Å": {"Pu–F": 2.39, "Ba–F": 2.83, "F–F": 2.83}, "neighbours": {"Ba": "12 F (8 at 2.83 and 4 at 2.84 Å) [BaF₁₂ cuboctahedron]", "Pu": "8 F at 2.39 Å [PuF₈ cube]", "F1": "8 F at 2.83 Å and 4 Ba at 2.84 Å", "F2": "2 Pu at 2.39 Å (114° apart) and 2 Ba at 2.83 Å"}, "lowest_mixture_of_other_formulas": [{"formula": "PuF3", "space_group": "P6_3cm", "share_of_atoms": 0.571, "formation_energy_eV_per_atom": -4.229, "structure_is_by_analogy": true}, {"formula": "BaF2", "space_group": "Fm-3m", "share_of_atoms": 0.429, "formation_energy_eV_per_atom": -4.197, "structure_is_from": "the Materials Project"}], "energy_above_that_mixture_meV_per_atom": 3}, "notes_on_the_results": {"notes": ["Through its 12 F, Ba shares faces with 4 Ba, edges with 8 Pu, and corners with 4 Ba. Through its 8 F, Pu shares edges with 8 Ba and 4 Pu.", "The relaxed crystal is itself among the listed phases, one from Alexandria.", "An order of the f orbitals strains the crystal by up to 0.8% and shifts atoms by up to 0.06 Å, which is averaged out in the structure that is given. Before that averaging, Pu has 8 F (2 at 2.36, 4 at 2.39 and 2 at 2.42 Å).", "Occupations of the f shells' natural orbitals, out of 1 for each spin, with U = 1 eV on Pu: Pu, majority 0.99 × 5, 0.07, 0.03 and minority 0.05, 0.03, 0.02 × 5. These 5f orbitals are found without spin–orbit coupling, which would mix them, so the real states are combinations of them.", "The electrons with a U may settle in several states, and this is the lowest that a search found in this cell. The orbitals with a U have less symmetry than the starting structure, and the atoms were free to follow."]}, "run_times": {"relaxation_and_ground_state": ["The learned potential PET-OMat, first guess at the structure, which DFT may not use (7 atoms): 10 s on 4 vCPUs (Intel Xeon).", "r²SCAN+U single point, 20 runs (spin-polarised): from 19 s (14 atoms, 30 k-points, light settings) to 47 s (7 atoms, 96 k-points) on 4 vCPUs (Intel Xeon), summing to 9.3 min.", "r²SCAN+U search for the lowest filling of the orbitals, 3 runs (spin-polarised, light settings): from 20 s (14 atoms, 18 k-points) to 2.1 min (7 atoms, 32 k-points) on 4 vCPUs (Intel Xeon), summing to 2.9 min.", "r²SCAN+U relaxation, 3 runs (7 atoms, spin-polarised): from 2.0 min (90 k-points, 6 steps) to 3.1 min (90 k-points, 9 steps) on 4 vCPUs (Intel Xeon), summing to 7.6 min.", "r²SCAN+U relaxation, 3 runs (spin-polarised): from 52 s (7 atoms, 360 k-points, 2 steps) to 89 s (14 atoms, 192 k-points, 4 steps) on 16 vCPUs (Intel Xeon), summing to 3.3 min.", "r²SCAN+U single point with band energies, 2 runs (14 atoms, 192 k-points, spin-polarised): 55 s (bands at 99 k-points) and 71 s (bands at 60 k-points) on 16 vCPUs (Intel Xeon).", "r²SCAN+U single point with band energies (14 atoms, 32 k-points, bands at 12 k-points, spin-polarised): 60 s on 4 vCPUs (Intel Xeon).", "r²SCAN+U+SOC single point with band energies, 2 runs (14 atoms, 32 k-points): 2.9 min (bands at 12 k-points) and 6.4 min (with a search for the band edges over many further k-points) on 16 vCPUs (Intel Xeon).", "Together these used 5.3 vCPU-hours."]}}